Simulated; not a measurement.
{"formula": "MgZn2O3", "space_group": "Imm2", "property": "point defect", "of": {"defect": "Mg on Zn's site"}, "method": {"name": "HSE06 supercell at one k-point, with the atoms held where r²SCAN left them after a search in PBEsol, and corrected for its size", "program": "VASP 6.6.1, with our DFT code for the band gap and the permittivities, and pydefect 0.10.1 for the correction"}, "notes": ["Charges from +2 to −2 were calculated, in a supercell of 54 atoms whose images lie 9.6 Å apart. There, at one mean-value k-point, away from Γ, VASP relaxed 17 defect structures with PBEsol, and then, with r²SCAN, the best at each charge that the defect held. A relaxation stops, often at its first step in the second functional, once it is predicted to gain under 4 meV more in the first or 8 meV in the second, and that gain is counted. One that runs out of steps may have up to 50 meV left. The size correction (after Kumagai and Oba) uses a static permittivity of 7.5 to 7.8 by axis.", "VASP then ran HSE06 on one of the defect's structures and on the perfect cell, with the atoms held. Those are the states that were stable in r²SCAN or might become so, and the hybrid hasn't tested any other charge. The valence-band top is the perfect cell's highest level, moved by r²SCAN's step from its k-point to the true top, and the gap of 3.2 eV is HSE06's by our DFT code.", "An electron that might trap itself beside it wasn't sought. Only the nearest neighbours are listed, so longer bonds may be left out.", "The remaining notes are on the crystal's structure and ground state.", "The gap of an oxide of Zn, Cd, In or tetravalent Sn in r²SCAN is often half the real one."], "caution": "Some of these results are doubtful; see the notes after them.", "values": {"host_band_gap_eV": 3.21, "stable_charges": [0], "transition_levels": []}, "structure": {"cell": {"a": 3.231, "b": 9.662, "c": 4.536}, "sites": [["Mg", "2a", 0, 0, 0], ["Zn", "4d", 0, 0.3333, 0.9961], ["O", "2b", 0, 0.5, 0.7443], ["O", "4d", 0, 0.1656, 0.7481]], "relaxed_in": "r²SCAN", "starting_structure": "a calculated one from the Alexandria database"}, "ground_state": {"method": "r²SCAN", "program": "our DFT code", "energy_above_hull_meV_per_atom": 47, "magnetic_order": "none"}, "notes_on_the_results": {"notes": ["The defect is neutral at every Fermi level, with no level found in the gap. No positive state was found to be stable in the gap. No negative state was found to be stable in the gap.", "Counting from the valence-band top, the study from r²SCAN's energies, in the same gap, has no level in the gap.", "At a charge of 0, it has 4 O at 1.97 Å, where Zn had 4 O at 1.98 Å.", "HSE06 often makes so wide a gap too narrow, by a few tenths of an eV or, in the widest, by over 2 eV, so levels may lie further from one edge or both than is given, and one just inside the true gap may be missed."], "on_the_method": {"known_error": "This sort of defect wasn't checked systematically, but donors' levels deeper than 0.1 eV were 0.3 eV from measured ones on average, and anion vacancies' 0.5 eV."}}, "run_times": {"this_property": ["Our DFT code, r²SCAN single point (6 atoms, 128 k-points): 6 s on 4 vCPUs (AMD EPYC).", "Our DFT code, HSE06 single point with band energies (6 atoms, 135 k-points, bands at 1 k-point): 20 s on 16 vCPUs (AMD EPYC).", "Our DFT code, r²SCAN single point with band energies (6 atoms, 243 k-points, bands at 4 k-points): 9 s on 4 vCPUs (AMD EPYC).", "Our DFT code, r²SCAN DFPT Γ-point phonons, permittivity and Born charges with their ground state (6 atoms, 192 k-points, further k-points of its own for the field's response): 48 s on 4 vCPUs (Intel Xeon 6975P-C).", "pydefect, finite-size charge corrections, 15 runs: 2 to 3 s each on 4 vCPUs (AMD EPYC), summing to 42 s.", "Its runs, timed or not, include those on the perfect crystal, and the semilocal search for the defect's structures."]}}